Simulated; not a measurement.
{"formula": "Sr3Zn3Ga8", "space_group": "C2/m", "property": "electric field gradients and quadrupole couplings", "method": {"name": "r²SCAN", "program": "dft", "known_error": "In our tests on 74 crystals, 83 quadrupole couplings of various elements lay typically 10% from the measured ones, and within 25% four times in five, though small ones can be far off."}, "notes": ["The gradients are for atoms at rest. Vzz is the tensor's principal value of largest size. A coupling is the size of eQVzz/h, for the isotope's tabulated quadrupole moment Q (Stone, IAEA, INDC(NDS)-0833, 2021). A site's number counts its element's sites in the structure's order."], "caution": "Some of these results are doubtful; see the notes after them.", "structure": {"cell": {"a": 16.451, "b": 4.425, "c": 9.975, "beta": 127.22}, "sites": [["Sr", "2a", 0, 0, 0], ["Sr", "4i", 0.3079, 0, 0.3085], ["Zn", "2c", 0, 0, 0.5], ["Zn", "4i", 0.3405, 0, 0.7044], ["Ga", "4i", 0.1466, 0, 0.4208], ["Ga", "4i", 0.1503, 0, 0.8761], ["Ga", "4i", 0.3433, 0, 0.9715], ["Ga", "4i", 0.4984, 0, 0.7028]], "relaxed_in": "r²SCAN", "starting_structure": "a calculated one from the Alexandria database"}, "values": {"sites": {"Sr1": {"Vzz_1e21_V_per_m2": -1.85, "asymmetry": 0.82, "isotope": "87Sr", "quadrupole_coupling_size_MHz": 13.6, "highest_NQR_line_MHz": 2.14}, "Sr2": {"Vzz_1e21_V_per_m2": -2.12, "asymmetry": 0.41, "isotope": "87Sr", "quadrupole_coupling_size_MHz": 15.7, "highest_NQR_line_MHz": 2.57}, "Zn1": {"Vzz_1e21_V_per_m2": -1.31, "asymmetry": 0.91, "isotope": "67Zn", "quadrupole_coupling_size_MHz": 3.85, "highest_NQR_line_MHz": 1.03}, "Zn2": {"Vzz_1e21_V_per_m2": 1.03, "asymmetry": 0.42, "isotope": "67Zn", "quadrupole_coupling_size_MHz": 3.04, "highest_NQR_line_MHz": 0.882}, "Ga1": {"Vzz_1e21_V_per_m2": -6.75, "asymmetry": 0.86, "Vzz_axis": "at 61° to its shortest bond (to Zn)", "isotope": "69Ga", "quadrupole_coupling_size_MHz": 27.9, "highest_NQR_line_MHz": 15.6}, "Ga2": {"Vzz_1e21_V_per_m2": -6.01, "asymmetry": 0.73, "Vzz_axis": "at 58° to its shortest bond (to Ga)", "isotope": "69Ga", "quadrupole_coupling_size_MHz": 24.8, "highest_NQR_line_MHz": 13.5}, "Ga3": {"Vzz_1e21_V_per_m2": 1.9, "asymmetry": 0.08, "Vzz_axis": "towards a neighbouring Ga", "isotope": "69Ga", "quadrupole_coupling_size_MHz": 7.85, "highest_NQR_line_MHz": 3.93}, "Ga4": {"Vzz_1e21_V_per_m2": 4.26, "asymmetry": 0.48, "Vzz_axis": "along b", "isotope": "69Ga", "quadrupole_coupling_size_MHz": 17.6, "highest_NQR_line_MHz": 9.13}}}, "ground_state": {"method": "r²SCAN", "program": "dft", "energy_above_hull_meV_per_atom": 104, "magnetic_order": "none"}, "notes_on_the_results": {"notes": ["By Löwdin's projections, Ga1's p orbital along the axis of Vzz holds 0.99 electrons, and the two across it 0.76 each on average; Ga2's p orbital along the axis of Vzz holds 0.80 electrons, and the two across it 0.62 each on average; Ga4's p orbital along the axis of Vzz holds 0.65 electrons, and the two across it 0.78 each on average. These counts move charge from anions to cations, so they compare only between sites with like neighbours, and to about 0.03 electron. In our tests such counts followed large changes of a gradient, but not always those of about 10%.", "At Sr1, Sr2, Zn1 and Zn2, a coarser mesh of k-points may change the gradient by up to a quarter, or by 0.04 × 10²¹ V/m² where it is small.", "Where the asymmetry is near 1, Vzz's sign and axis say little."]}, "run_times": {"this_property": ["r²SCAN single point with electric field gradients, 2 runs (14 atoms): 18 s (324 k-points) and 61 s (675 k-points) on 16 vCPUs (Intel Xeon).", "r²SCAN single point (14 atoms, 324 k-points): 39 s on 16 vCPUs (Intel Xeon).", "Together these used 31 vCPU-minutes."]}}